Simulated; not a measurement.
{"material": "P6₃/mmc Nb₄AlC₃(0001) on P4/nmm PaAs₂(001)", "family": "joints between two conductors", "design": {"substrate": "PaAs2", "film": "Nb4AlC3", "fit": 1}, "method": "One abrupt interface between two stoichiometric slabs in vacuum, at 0 K, with the film strained to the substrate. Indices are on the axes of each space group's standard setting. Each crystal was relaxed beforehand in r²SCAN+rVV10 in VASP. The learned potential PET-MAD ranked its faces and endings, and with D3 chose the arrangement, and but for magnetic metals and some other magnets set the film's thinning and inner displacements and each slab's far face, which DFT holds as they are. r²SCAN+rVV10 in our DFT code (PAW, 480 eV, dipole correction) relaxed up to 6 Å on each side of the interface, and the same atoms of each slab alone, for up to three pairs of endings. The values are those of the pair with the highest work of separation less the cost of its two cuts, which is the potential's less what the bare slabs gain in DFT.", "check_against_measurements": {"summary": "The works were compared with published values for 30 pairs. The 6 pairs of solid elements, whose values rest on estimated surface energies, were 0.27 J/m² off (root mean square), but the 24 of a metal on a carbide, nitride or boride, mostly measured as liquid drops and then raised by 28% (the median by which the solid metals' calculated surface energies exceed their liquids' measured surface tensions), were 1.3 J/m² too high on average, and their differences hardly beat predicting none (1.15 against 1.26 J/m²). The work functions of 41 faces, nearly all of elements, were 0.31 eV off, and 0.11 eV too low on average. Works between other compounds, and the distance, are unchecked. About a fifth of the library was added after this comparison: most of its magnets, ordered alloys and semimetals, every crystal of over 24 atoms, and those with Pr, Nd or a noble gas.", "properties": {"work of separation": {"bar": "missed, with an error in a change of 1.18 J/m², against a bar of 0.45 and 1.44 for predicting no change", "least_change_taken_as_resolved": "1.45 J/m²"}, "contact potential": {"bar": "missed, with an error in a change of 0.41 eV, against a bar of 0.30 and 0.82 for predicting no change", "least_change_taken_as_resolved": "0.45 eV"}}}, "warnings": ["Nothing tests how far the two crystals would react in time, or whether this interface could be grown. Other faces, endings or oxygen contents can give very different values."], "substrate": {"formula": "PaAs2", "space_group": "P4/nmm", "lattice_lengths_A": [3.998, 3.998, 8.139], "face": "(001)", "cells_in_the_ending": 1, "outer_planes_before_relaxing": "As, Pa at 0.7 Å, As₂ at 2.9 Å", "on_the_relaxed_bare_face": "each element's outermost atom lies at a depth of 0.0 Å for As and 0.8 Å for Pa", "bare_work_function_eV": 4.66}, "film": {"formula": "Nb4AlC3", "space_group": "P6_3/mmc", "lattice_lengths_A": [3.135, 3.135, 24.262], "face": "(0001)", "cells_in_the_ending": 1, "outer_planes_before_relaxing": "Nb, C at 1.2 Å, Nb at 2.5 Å", "on_the_relaxed_bare_face": "each element's outermost atom lies at a depth of 0.0 Å for Nb, 1.1 Å for C and 9.7 Å for Al", "note": "The lattice lengths are the unstrained crystal's, and the bare levels the strained film's.", "bare_work_function_eV": 4.56}, "fit": "9 cells of Nb₄AlC₃(0001) on 5 of PaAs₂(001), with [1-100] along [110], in 79.9 Å² and 132 atoms; the film is strained by +4.1% and +0.2% in the plane and −1.6% along its normal", "values": {"work_of_separation_J_per_m2": 3.35, "shortest_distance_across_A": 2.64, "contact_potential_eV": -0.1}, "standard_errors": {}, "definitions": {"work_of_separation_J_per_m2": "The energy to part the interface into two relaxed slabs, with the film still strained.", "shortest_distance_across_A": "The shortest distance between an atom of the substrate and one of the film.", "contact_potential_eV": "The film's work function less the substrate's, on the bare faces that join."}, "search": ["the learned potential PET-MAD, with D3's dispersion, relaxed 32 placings of 2 pairs of endings, and has a work of separation of 3.61 J/m² for this one", "PaAs₂ ends, before relaxing and in one cell of its face, in As, Pa at 0.7 Å, As₂ at 2.9 Å", "Nb₄AlC₃ ends, before relaxing and in one cell of its face, in Nb, C at 1.2 Å, Nb at 2.5 Å"], "other_endings": [], "bonding": "shortest distance across 2.64 Å (Nb–As, the film's atom first); contacts within 1.17 times their covalent radii and 0.7 Å of both atoms' shortest: Nb–As 16.3 per nm² at 2.64–3.08 Å", "structure": {"cell_A": [[3.998, 3.998, 0.0], [-11.993, 7.995, 0.0], [0.0, 0.0, 40.32]], "symbols": "As Pa As As Pa As As Pa As As Pa As As Pa As As Pa As As Pa As As Pa As As Pa As As Pa As As Pa As As Pa As As Pa As As Pa As As Pa As As Pa As As Pa As As Pa As As Pa As As Pa As Al Nb C Nb C Nb C Nb Al Nb C Nb C Nb C Nb Al Nb C Nb C Nb C Nb Al Nb C Nb C Nb C Nb Al Nb C Nb C Nb C Nb Al Nb C Nb C Nb C Nb Al Nb C Nb C Nb C Nb Al Nb C Nb C Nb C Nb Al Nb C Nb C Nb C Nb", "substrate_atoms": 60, "positions_from_the_learned_potential_A": [[-6.0, 8.0, 7.19], [-8.0, 10.0, 7.95], [-7.99, 7.99, 10.18], [-6.01, 9.98, 10.18], [-6.0, 8.0, 12.45], [-8.0, 9.99, 13.13], [-6.0, 8.0, 15.39], [-8.0, 9.99, 16.06], [-7.96, 7.98, 18.31], [-6.0, 9.95, 18.31], [-6.0, 8.0, 20.56], [-7.99, 10.1, 21.36], [-2.01, 4.0, 7.19], [-4.0, 6.0, 7.95], [-3.99, 3.99, 10.18], [-2.01, 5.99, 10.18], [-2.0, 4.0, 12.45], [-4.0, 6.0, 13.13], [-2.0, 4.0, 15.39], [-4.0, 6.0, 16.06], [-3.99, 3.98, 18.34], [-2.01, 5.98, 18.34], [-1.98, 3.97, 20.55], [-3.92, 6.06, 21.42], [-2.01, 8.0, 7.19], [-8.0, 6.0, 7.95], [-3.99, 7.99, 10.18], [-6.01, 5.99, 10.18], [-6.0, 4.0, 12.45], [-8.0, 6.0, 13.13], [-6.0, 4.0, 15.39], [-8.0, 6.0, 16.06], [-3.99, 7.97, 18.34], [-6.0, 5.98, 18.34], [-5.98, 4.0, 20.57], [-8.09, 5.97, 21.37], [-10.0, 8.0, 7.19], [-0.0, 2.0, 7.95], [-7.99, 11.99, 10.18], [-10.0, 9.98, 10.18], [-9.99, 8.0, 12.45], [0.0, 2.0, 13.13], [-9.99, 8.0, 15.39], [0.0, 2.0, 16.06], [-11.97, 7.99, 18.29], [-9.99, 9.99, 18.29], [-9.96, 8.0, 20.47], [0.11, 1.98, 21.35], [1.99, 4.0, 7.19], [-0.0, 6.0, 7.95], [0.0, 3.99, 10.18], [-2.01, 1.99, 10.18], [2.0, 4.0, 12.45], [0.0, 6.0, 13.13], [2.0, 4.0, 15.39], [0.0, 6.0, 16.06], [-0.01, 3.98, 18.31], [-2.01, 2.01, 18.31], [2.01, 4.01, 20.47], [-0.01, 5.88, 21.37], [-2.27, 7.69, 33.13], [-1.85, 5.9, 30.95], [-4.51, 3.23, 29.8], [-2.3, 7.67, 28.51], [-1.86, 5.87, 27.21], [-4.55, 3.19, 25.92], [-2.33, 7.64, 24.62], [-1.9, 5.89, 23.4], [-8.49, 5.91, 33.13], [-4.07, 8.12, 30.95], [-6.74, 5.45, 29.8], [-8.51, 5.89, 28.51], [-4.09, 8.1, 27.21], [-6.78, 5.42, 25.92], [-8.51, 5.86, 24.62], [-4.08, 8.07, 23.4], [-5.38, 6.8, 33.13], [-4.95, 5.01, 30.95], [-3.63, 6.34, 29.8], [-5.41, 6.78, 28.51], [-4.97, 4.99, 27.21], [-3.65, 6.32, 25.91], [-5.43, 6.77, 24.62], [-4.99, 4.98, 23.54], [-10.71, 8.13, 33.13], [-6.29, 10.34, 30.95], [-8.96, 7.67, 29.8], [-10.74, 8.12, 28.51], [-6.31, 10.33, 27.2], [-8.99, 7.65, 25.9], [-10.76, 8.05, 24.57], [-6.24, 10.28, 23.39], [-7.6, 9.02, 33.13], [-7.18, 7.24, 30.95], [-5.85, 8.56, 29.8], [-7.63, 9.0, 28.51], [-7.19, 7.22, 27.2], [-5.86, 8.57, 25.87], [-7.66, 8.99, 24.57], [-7.21, 7.2, 23.51], [-0.94, 2.36, 33.13], [-0.51, 0.57, 30.95], [0.82, 1.9, 29.8], [-0.96, 2.34, 28.51], [-0.53, 0.55, 27.2], [0.77, 1.87, 25.88], [-0.98, 2.31, 24.56], [-0.54, 0.49, 23.45], [2.17, 3.25, 33.13], [-9.4, 9.46, 30.95], [-8.07, 10.78, 29.8], [2.15, 3.23, 28.51], [-9.42, 9.43, 27.2], [-8.1, 10.74, 25.88], [2.08, 3.21, 24.57], [-9.48, 9.42, 23.45], [-3.16, 4.58, 33.13], [-2.73, 2.79, 30.95], [-1.41, 4.12, 29.8], [-3.18, 4.56, 28.51], [-2.74, 2.77, 27.2], [-1.4, 4.11, 25.87], [-3.2, 4.54, 24.62], [-2.77, 2.76, 23.51], [-0.05, 5.47, 33.13], [0.38, 3.68, 30.95], [1.7, 5.01, 29.8], [-0.08, 5.45, 28.51], [0.36, 3.65, 27.2], [1.68, 4.97, 25.89], [-0.11, 5.45, 24.62], [0.31, 3.73, 23.39]], "relaxed_positions_A": [[-6.0, 8.0, 7.19], [-8.0, 10.0, 7.95], [-7.99, 7.99, 10.18], [-6.01, 9.98, 10.18], [-6.0, 8.0, 12.45], [-8.0, 9.99, 13.13], [-6.0, 8.0, 15.39], [-8.0, 9.99, 16.06], [-7.99, 7.98, 18.3], [-6.01, 9.98, 18.31], [-6.02, 7.97, 20.52], [-7.98, 10.04, 21.36], [-2.01, 4.0, 7.19], [-4.0, 6.0, 7.95], [-3.99, 3.99, 10.18], [-2.01, 5.99, 10.18], [-2.0, 4.0, 12.45], [-4.0, 6.0, 13.13], [-2.0, 4.0, 15.39], [-4.0, 6.0, 16.06], [-4.0, 4.01, 18.31], [-1.99, 6.0, 18.32], [-2.02, 3.97, 20.52], [-3.91, 6.08, 21.42], [-2.01, 8.0, 7.19], [-8.0, 6.0, 7.95], [-3.99, 7.99, 10.18], [-6.01, 5.99, 10.18], [-6.0, 4.0, 12.45], [-8.0, 6.0, 13.13], [-6.0, 4.0, 15.39], [-8.0, 6.0, 16.06], [-4.0, 8.0, 18.32], [-5.99, 6.0, 18.31], [-5.98, 4.01, 20.51], [-8.07, 5.95, 21.39], [-10.0, 8.0, 7.19], [-0.0, 2.0, 7.95], [-7.99, 11.99, 10.18], [-10.0, 9.98, 10.18], [-9.99, 8.0, 12.45], [0.0, 2.0, 13.13], [-9.99, 8.0, 15.39], [0.0, 2.0, 16.06], [-11.98, 8.01, 18.3], [-9.98, 10.0, 18.3], [-9.97, 8.0, 20.49], [0.04, 2.0, 21.36], [1.99, 4.0, 7.19], [-0.0, 6.0, 7.95], [0.0, 3.99, 10.18], [-2.01, 1.99, 10.18], [2.0, 4.0, 12.45], [0.0, 6.0, 13.13], [2.0, 4.0, 15.39], [0.0, 6.0, 16.06], [-0.01, 3.99, 18.31], [-2.01, 2.0, 18.3], [2.0, 4.01, 20.49], [-0.05, 5.92, 21.38], [-2.29, 7.68, 33.19], [-1.86, 5.89, 31.01], [-4.53, 3.22, 29.87], [-2.31, 7.66, 28.58], [-1.87, 5.88, 27.27], [-4.55, 3.19, 25.94], [-2.33, 7.64, 24.67], [-1.91, 5.88, 23.48], [-8.5, 5.9, 33.19], [-4.08, 8.11, 31.01], [-6.75, 5.44, 29.87], [-8.53, 5.89, 28.58], [-4.09, 8.1, 27.27], [-6.78, 5.42, 25.94], [-8.55, 5.84, 24.69], [-4.09, 8.07, 23.48], [-5.4, 6.79, 33.19], [-4.97, 5.01, 31.01], [-3.64, 6.33, 29.87], [-5.42, 6.77, 28.58], [-4.98, 4.99, 27.28], [-3.66, 6.32, 25.95], [-5.44, 6.76, 24.66], [-4.98, 4.99, 23.57], [-10.73, 8.12, 33.19], [-6.3, 10.34, 31.01], [-8.97, 7.66, 29.87], [-10.75, 8.11, 28.58], [-6.31, 10.32, 27.27], [-9.0, 7.65, 25.94], [-10.75, 8.07, 24.66], [-6.28, 10.29, 23.49], [-7.62, 9.01, 33.19], [-7.19, 7.23, 31.01], [-5.86, 8.55, 29.87], [-7.64, 8.99, 28.58], [-7.2, 7.21, 27.27], [-5.86, 8.54, 25.93], [-7.67, 8.99, 24.65], [-7.23, 7.21, 23.56], [-0.95, 2.35, 33.19], [-0.53, 0.56, 31.01], [0.8, 1.89, 29.87], [-0.98, 2.33, 28.58], [-0.54, 0.55, 27.27], [0.78, 1.88, 25.94], [-0.98, 2.3, 24.65], [-0.51, 0.5, 23.53], [2.16, 3.24, 33.19], [-9.41, 9.45, 31.01], [-8.08, 10.77, 29.87], [2.13, 3.22, 28.58], [-9.42, 9.43, 27.27], [-8.09, 10.75, 25.94], [2.1, 3.22, 24.66], [-9.47, 9.46, 23.53], [-3.17, 4.57, 33.19], [-2.75, 2.78, 31.01], [-1.42, 4.11, 29.87], [-3.2, 4.55, 28.58], [-2.76, 2.77, 27.27], [-1.43, 4.12, 25.93], [-3.21, 4.53, 24.66], [-2.76, 2.74, 23.56], [-0.06, 5.46, 33.19], [0.36, 3.67, 31.01], [1.69, 5.0, 29.87], [-0.09, 5.44, 28.58], [0.35, 3.66, 27.27], [1.68, 4.97, 25.94], [-0.13, 5.42, 24.69], [0.31, 3.69, 23.49]], "largest_force_eV_per_A": 0.046}, "run_times": ["structure search with the learned potential PET-MAD and D3 (132 atoms): 151 s on 16 vCPUs (AMD EPYC).", "r²SCAN+rVV10 relaxation of a slab in our DFT code, 3 runs (60 to 132 atoms): 603 to 4,642 s each on 16 vCPUs (AMD EPYC, Intel Xeon).", "r²SCAN+rVV10 single point of a slab in our DFT code, 2 runs (60 to 132 atoms): 280 to 1,608 s each on 16 vCPUs (AMD EPYC).", "r²SCAN+rVV10 relaxation of a slab in our DFT code (72 atoms): 91 s on 16 vCPUs (AMD EPYC).", "r²SCAN+rVV10 single point of a slab in our DFT code (72 atoms): 36 s on 16 vCPUs (AMD EPYC)."]}